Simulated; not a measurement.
{"formula": "Y2IrPd3In2", "space_group": "P3m1", "property": "Mössbauer parameters", "of": {"nucleus": "193Ir"}, "method": {"name": "r²SCAN", "program": "dft", "known_error": "These runs use's own PAW data, which differ from the ground state's."}, "notes": ["Spin–orbit coupling is left out, which can move the gradients at and beside Ir and In. In our tests it moved some heavy elements' by next to nothing, and Bi's in Bi₂Se₃ by over half."], "values": {"sites": {"Ir": {"isomer_shift_mm_per_s": 0.48, "quadrupole_splitting_mm_per_s": -0.75, "Vzz_1e21_V_per_m2": -4.87, "asymmetry": 0, "Vzz_axis": "along c (along its bonds to Pd and Y)"}}}, "structure": {"cell": {"a": 4.554, "c": 8.927}, "sites": [["Y", "1a", 0, 0, 0], ["Y", "1b", "1/3", "2/3", 0.4863], ["Ir", "1a", 0, 0, 0.3308], ["Pd", "1a", 0, 0, 0.6585], ["Pd", "1b", "1/3", "2/3", 0.1526], ["Pd", "1b", "1/3", "2/3", 0.829], ["In", "1c", "2/3", "1/3", 0.254], ["In", "1c", "2/3", "1/3", 0.7457]], "relaxed_in": "r²SCAN", "starting_structure": "a calculated one from the Open Quantum Materials Database"}, "ground_state": {"method": "r²SCAN", "program": "dft", "energy_above_hull_meV_per_atom": 47, "magnetic_order": "none"}, "notes_on_the_results": {"notes": ["The parameters are for atoms at rest. Velocities are for the γ ray of 73 keV. The splitting has the sign of eQVzz, for the ground level's tabulated quadrupole moment Q of +751 mb (Stone, IAEA, INDC(NDS)-0833, 2021).", "By Löwdin's projections in the DFT code, Ir's d orbitals hold 8.26 electrons, and dxy + dx²−y² − (dxz + dyz)/2 − dz² is −0.08, with z along the axis of Vzz. These counts move charge from anions to cations, so they compare only between sites with like neighbours, and to about 0.03 electron. A positive imbalance makes Vzz more positive, but uneven p orbitals, which aren't counted, often outweigh it.", "The isomer shift is against Ir metal, from the density at the nucleus by a straight line that is fitted to the measured shifts of 7 sites. So few sites make the known error itself unsure, and five of them are complex ions, which we calculated in salts of our own choice."]}, "run_times": {"this_property": ["r²SCAN single point with electric field gradients (8 atoms, 2,916 k-points): 93 s on 4 vCPUs (Intel Xeon).", "r²SCAN single point with electric field gradients on a coarser k-mesh as a check (8 atoms, 1,344 k-points): 75 s on 4 vCPUs (Intel Xeon).", "r²SCAN single point (8 atoms, 726 k-points): 40 s on 4 vCPUs (AMD EPYC).", "Together these used 14 vCPU-minutes."]}}